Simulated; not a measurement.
{"formula": "Co3Sn2S2", "space_group": "R-3m", "property": "plasma frequency and Fermi velocity", "method": {"name": "r²SCAN", "program": "The DFT code and BoltzTraP2 26.3.1", "known_error": "In our tests on 28 metals, its plasma frequencies missed the measured ones by 13% in the median and were mostly too high, most of all in the magnets Fe and FeSn, at 1.7 and 2.6 times the measured."}, "notes": ["BoltzTraP2 interpolated the bands from 4237 irreducible k-points. The sums over the Fermi surface are at 300 K, without spin–orbit coupling. The plasma frequency is Drude's, unscreened. All electrons are taken to have one mean free path λ, which isn't calculated. Correlations that make electrons heavier are left out.", "These are the figures of the magnetic order that is given, and can change much with that order.", "The remaining notes are on the crystal's structure and ground state.", "r²SCAN can give a metal moments that are too large, or that the real one lacks, and can choose the wrong order.", "r²SCAN puts the magnetic metals Cr, Fe and Co too low in energy beside many of their compounds, so this crystal's energy above the hull may be too high."], "caution": "Some of these results are doubtful; see the notes after them.", "values": {"plasma_frequency_eV": 1.32, "rms_fermi_velocity_1e5_m_per_s": 2.08, "resistivity_times_mean_free_path_1e-16_ohm_m2": 65.4, "lowest_plasma_frequency_eV": 1.31, "highest_plasma_frequency_eV": 1.33, "resistivity_times_mean_free_path_along_best_axis_1e-16_ohm_m2": 64.2, "resistivity_times_mean_free_path_along_worst_axis_1e-16_ohm_m2": 67.9, "spin_polarisation_of_current_percent": 100}, "structure": {"cell": {"a": 5.362, "c": 13.011}, "sites": [["Co", "9d", 0.5, 0, 0.5], ["Sn", "3a", 0, 0, 0], ["Sn", "3b", 0, 0, 0.5], ["S", "6c", 0, 0, 0.2804]], "relaxed_in": "r²SCAN", "starting_structure": "a measured one from the Crystallography Open Database"}, "ground_state": {"method": "r²SCAN", "program": "dft", "energy_above_hull_meV_per_atom": 20, "magnetic_order": "ferromagnetic", "kind_of_order_is_decided_in_this_method": false}, "notes_on_the_results": {"notes": ["The plasma frequency is 1.33 eV in the ab plane and 1.31 along c, with a root mean square of 1.32.", "The resistivity times λ is 64.2 × 10⁻¹⁶ Ω m² in the ab plane and 67.9 along c, with a harmonic mean of 65.4.", "The mean plasma frequency is 1.32 eV for the majority spin and 0.00 eV for the minority spin, which add in squares. In these sums the two spins have 0.24 and 0.00 states per eV and atom. With one relaxation time, the current's spin polarisation is 100%, in favour of the majority spin.", "In this method it has few carriers, whose number rests on a slight overlap of the bands, so these figures are only rough.", "The remaining notes are on the crystal's structure and ground state.", "The magnetic order is undecided, since the lowest states are too close to rank with confidence."]}, "run_times": {"this_property": ["r²SCAN single point with band energies, 14 runs (7 atoms, 1,024 k-points, spin-polarised): from 17 s (bands at 198 k-points) to 46 s (bands at 847 k-points) on 16 vCPUs (AMD EPYC), summing to 6.6 min.", "BoltzTraP2, band interpolation and Boltzmann transport, 4 runs (7 atoms): from 4 s (7 bands, 85 irreducible k-points) to 13 s (8 bands, 1,469 irreducible k-points) on 4 vCPUs (AMD EPYC), summing to 25 s.", "BoltzTraP2, band interpolation and Boltzmann transport (7 atoms, 8 bands, 4,237 irreducible k-points): 90 s on 32 vCPUs (AMD EPYC).", "Together these used 2.6 vCPU-hours."]}}